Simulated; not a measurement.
{"formula": "Sr3CuAg3", "space_group": "C2/m", "property": "electric field gradients and quadrupole couplings", "method": {"name": "r²SCAN", "program": "dft", "known_error": "In our tests on 74 crystals, 83 quadrupole couplings of various elements lay typically 10% from the measured ones, and within 25% four times in five, though small ones can be far off."}, "notes": ["The gradients are for atoms at rest. Vzz is the tensor's principal value of largest size. A coupling is the size of eQVzz/h, for the isotope's tabulated quadrupole moment Q (Stone, IAEA, INDC(NDS)-0833, 2021). A site's number counts its element's sites in the structure's order."], "caution": "Some of these results are doubtful; see the notes after them.", "values": {"sites": {"Sr1": {"Vzz_1e21_V_per_m2": 1.98, "asymmetry": 0.57, "isotope": "87Sr", "quadrupole_coupling_size_MHz": 14.6, "highest_NQR_line_MHz": 2.36}, "Sr2": {"Vzz_1e21_V_per_m2": 1.02, "asymmetry": 0.52, "isotope": "87Sr", "quadrupole_coupling_size_MHz": 7.54, "highest_NQR_line_MHz": 1.23}, "Sr3": {"Vzz_1e21_V_per_m2": -1.9, "asymmetry": 0.68, "isotope": "87Sr", "quadrupole_coupling_size_MHz": 14.0, "highest_NQR_line_MHz": 2.24}, "Cu": {"Vzz_1e21_V_per_m2": 3.83, "asymmetry": 0.07, "Vzz_axis": "at 88° to its shortest bond (to Ag)", "isotope": "63Cu", "quadrupole_coupling_size_MHz": 20.4, "highest_NQR_line_MHz": 10.2}, "Ag1": {"Vzz_1e21_V_per_m2": 8.79, "asymmetry": 0.07}, "Ag2": {"Vzz_1e21_V_per_m2": -5.81, "asymmetry": 0.77}, "Ag3": {"Vzz_1e21_V_per_m2": -4.94, "asymmetry": 0.82}}}, "structure": {"cell": {"a": 11.656, "b": 4.463, "c": 16.331, "beta": 109.88}, "sites": [["Sr", "4i", 0.0318, 0, 0.2667], ["Sr", "4i", 0.1767, 0, 0.5789], ["Sr", "4i", 0.3262, 0, 0.9024], ["Cu", "4i", 0.3909, 0, 0.1229], ["Ag", "4i", 0.0632, 0, 0.9416], ["Ag", "4i", 0.3228, 0, 0.2618], ["Ag", "4i", 0.4681, 0, 0.5782]], "relaxed_in": "r²SCAN", "starting_structure": "a calculated one from the Alexandria database"}, "ground_state": {"method": "r²SCAN", "program": "dft", "energy_above_hull_meV_per_atom": 31, "magnetic_order": "none"}, "notes_on_the_results": {"notes": ["By Löwdin's projections, Cu's d orbitals hold 9.82 electrons, and dxy + dx²−y² − (dxz + dyz)/2 − dz² is −0.01, with z along the axis of Vzz. These counts move charge from anions to cations, so they compare only between sites with like neighbours, and to about 0.03 electron. A positive imbalance makes Vzz more positive, but uneven p orbitals, which aren't counted, often outweigh it.", "At Sr1, Sr2, Sr3, Ag1, Ag2 and Ag3, a coarser mesh of k-points may change the gradient by up to a quarter, or by 0.04 × 10²¹ V/m² where it is small.", "Where the asymmetry is near 1, Vzz's sign and axis say little."]}, "run_times": {"this_property": ["r²SCAN single point with electric field gradients, 2 runs (14 atoms): 25 s (225 k-points) and 47 s (540 k-points) on 16 vCPUs (AMD EPYC).", "r²SCAN single point (14 atoms, 225 k-points): 41 s on 16 vCPUs (AMD EPYC).", "Together these used 30 vCPU-minutes."]}}